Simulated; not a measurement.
{"formula": "VP4", "space_group": "C2/c", "property": "band gap", "method": {"name": "HSE06, without phonons or spin–orbit coupling", "program": "dft", "known_error": "In our tests HSE06 closed several narrow gaps, of up to 0.3 eV, and an optical one of 0.75 eV. A zero can also be false where the real crystal has a lower symmetry."}, "notes": ["The run keeps the crystal's symmetry, so it could miss a gap that needs orbitals or charges to order.", "The remaining notes are on the crystal's structure and ground state.", "A crystal with this formula and space group has been made, but this one began from another, predicted structure, and needn't have the same arrangement of atoms.", "r²SCAN can give a metal moments that are too large, or that the real one lacks, and can choose the wrong order."], "structure": {"cell": {"a": 5.285, "b": 11.087, "c": 11.179, "beta": 94.63}, "sites": [["V", "4c", 0.25, 0.25, 0], ["V", "4e", 0, 0.6155, 0.25], ["P", "8f", 0.0577, 0.4121, 0.5418], ["P", "8f", 0.0687, 0.0924, 0.5279], ["P", "8f", 0.1911, 0.2692, 0.2187], ["P", "8f", 0.1941, 0.0449, 0.7181]], "relaxed_in": "r²SCAN", "starting_structure": "a guess, made by putting other elements into another crystal's structure, and relaxing or resizing it with learned potentials"}, "values": {"band_gap_eV": 0.0}, "ground_state": {"method": "r²SCAN", "program": "dft", "energy_above_hull_meV_per_atom": 21, "band_gap_eV": 0.0, "magnetic_order": "ferrimagnetic"}, "notes_on_the_results": {"notes": ["Neither spin has a gap at the Fermi level in HSE06.", "The remaining notes are on the crystal's structure and ground state.", "The crystal lies 21 meV per atom above another structure of this formula, a measured one (COD 1536132) in space group C2/c too but with its atoms arranged differently."]}, "run_times": {"this_property": ["HSE06 single point with band energies (20 atoms, 75 k-points, bands at 12 k-points, spin-polarised): 46 s on 32 vCPUs (AMD EPYC).", "HSE06 single point (20 atoms, 75 k-points, spin-polarised): 43 s on 32 vCPUs (AMD EPYC).", "Together these used 47 vCPU-minutes."]}}